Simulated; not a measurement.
{"formula": "AgSb2", "space_group": "P-3m1", "property": "Bader charges", "method": {"name": "r²SCAN+rVV10, with Bader's analysis of the density", "program": "our DFT code", "known_error": "In our tests on over 100 crystals, our DFT code's and VASP's mean charges of an element differed by 0.01 e in the median, and by about 0.3 e at most, in perchlorates, where our DFT code's match a calculation with all the electrons."}, "notes": ["A Bader charge is not an oxidation state: in a salt it's usually smaller, and in an alloy it also counts how the atoms share the space.", "Our own script averages the atoms' charges, and gives any maximum of the density on a bond between two like atoms of a non-metal or metalloid to those atoms.", "Electrons between the atoms, as in an electride, count as an atom's unless the density has a maximum there.", "The values leave out spin–orbit coupling."], "structure": {"cell": {"a": 4.105, "c": 5.175}, "sites": [["Ag", "1a", 0, 0, 0], ["Sb", "2d", "1/3", "2/3", 0.3256]], "relaxed_in": "r²SCAN+rVV10", "starting_structure": "a calculated one from the Alexandria database"}, "values": {"mean_charges_e": {"Ag": -0.1, "Sb": 0.05}, "mean_basin_volumes_Å3": {"Ag": 21.2, "Sb": 27.1}}, "ground_state": {"method": "r²SCAN+rVV10", "program": "our DFT code", "energy_above_hull_meV_per_atom": 119, "magnetic_order": "none"}, "notes_on_the_results": {"notes": ["The remaining notes are on the crystal's structure and ground state.", "Another structure of this formula, one built by analogy with a form of AgP₂, in space group P2_1/c, lies 29 meV per atom below the crystal."]}, "run_times": {"this_property": ["Our DFT code, r²SCAN+rVV10 single point with Bader charges (3 atoms, 3,328 k-points): 24 s on 4 vCPUs (Intel Xeon)."]}}